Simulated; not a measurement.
{"formula": "BaGaTaO5", "space_group": "C2/c", "property": "effective masses", "method": {"name": "r²SCAN without spin–orbit coupling or phonons, as the bare bands' conductivity masses, averaged over each edge's carriers at 300 K", "program": "The DFT code and BoltzTraP2 26.3.1", "known_error": "We have no test on bands as narrow as its holes', whose masses depend strongly on the functional, and whose real carriers often hop as small polarons, while in our tests the electrons' masses of 12 semiconductors were 8% off HSE06's."}, "notes": ["A carrier's mass is the harmonic mean over directions.", "The distance to the next band is the least at one k-point, among the states within 0.1 eV of the edge.", "Spin–orbit coupling on its heavy atoms can change the masses markedly.", "Coordinates of k are in the reciprocal axes of the conventional cell.", "The remaining notes are on the crystal's structure and ground state.", "In a wide-gap oxide of Ti, V, Nb, Ta, Mo or W, the gap in r²SCAN is typically 0 to 15% below the measured edge of absorption, by our tests."], "structure": {"cell": {"a": 7.081, "b": 9.457, "c": 7.555, "beta": 113.88}, "sites": [["Ba", "4e", 0, 0.3316, 0.25], ["Ga", "4e", 0, 0.6895, 0.25], ["Ta", "4a", 0, 0, 0], ["O", "4e", 0, 0.0544, 0.25], ["O", "8f", 0.0888, 0.1967, 0.599], ["O", "8f", 0.2074, 0.4324, 0.9063]], "relaxed_in": "r²SCAN", "starting_structure": "a calculated one from the Alexandria database"}, "values": {"electron_mass_mₑ": 0.83, "electron_masses_by_direction_mₑ": {"at 6° from the normal to the ab plane": 0.64, "along b": 0.81, "at 6° from a": 1.2}, "electron_density_of_states_mass_mₑ": 0.79, "effective_density_of_conduction_states_at_300_K_per_cm3": 1.8e+19, "conduction_bottom_at": "Γ", "distance_to_the_next_conduction_band_eV": 0.4, "hole_mass_mₑ": 3.6, "hole_masses_by_direction_mₑ": {"at 6° from [101]": 2.6, "at 10° from [10−1]": 3.2, "along b": 7.4}, "hole_density_of_states_mass_mₑ": 6.0, "effective_density_of_valence_states_at_300_K_per_cm3": 3.7e+20, "valence_top_at": "near k = (0.33, 0, −0.11)", "distance_to_the_next_valence_band_eV": 0.07}, "ground_state": {"method": "r²SCAN", "program": "dft", "energy_above_hull_meV_per_atom": 19, "magnetic_order": "none"}, "run_times": {"this_property": ["r²SCAN single point with band energies, 5 runs (16 atoms, 45 k-points): from 8 s (bands at 77 k-points) to 25 s (bands at 320 k-points) on 16 vCPUs (AMD EPYC), summing to 91 s.", "r²SCAN single point with band energies (16 atoms, 45 k-points, bands at 1 k-point): 11 s on 4 vCPUs (AMD EPYC).", "BoltzTraP2, band interpolation and Boltzmann transport (16 atoms, 8 bands, 591 irreducible k-points): 7 s on 4 vCPUs (Intel Xeon).", "Together these used 25 vCPU-minutes."]}}